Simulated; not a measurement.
{"formula": "MgSnP2", "space_group": "I-42d", "property": "surface energy and band edges", "of": {"face": "(1 0 1)", "terminations": ["half a plane of P, with Mg at 0.66 Å, P at 1.33 Å and Sn at 1.97 Å beneath it as cut", "half a plane of P, with Mg at 0.66 Å, P at 1.33 Å and Sn at 1.97 Å beneath it as cut"]}, "method": {"name": "r²SCAN on a slab, with HSE06 for the band edges that are marked so", "program": "dft", "known_error": "In our tests on ten faces, ionisation energies were on average 0.4 eV off in HSE06 and 0.8 in r²SCAN, and up to 1.1 and 1.7 too low (MgO), and seven faces' affinities 0.3 and 0.4 eV off on average, and up to 0.9 and 1.2; the surface energy is untested."}, "notes": ["The band edges are the crystal's own, and leave out the face's states in the gap, which either side may hold.", "The cut leaves half of one plane on each side, and a face that ends in a whole plane can have very different values.", "The cut breaks 7.9 Mg–P (2.55 Å) and 2.6 Sn–P (2.52 Å) bonds per nm², for the two new faces together.", "The slab's two sides end in the same planes, but their atoms may lie differently, so its energy and stress are their means, and any pair of numbers has one for each.", "The slab is bare and stoichiometric. A learned potential (PET-OMat) chose its cut and starting positions, from which r²SCAN relaxed it, with its middle held. A reconstruction may have been missed.", "The values leave out spin–orbit coupling.", "The remaining notes are on the crystal's structure and ground state.", "The gap in r²SCAN is typically 20 to 30% too narrow, by our tests."], "caution": "Some of these results are doubtful; see the notes after them.", "values": {"mean_surface_energy_J_per_m2": 0.88, "ionisation_energy_eV": [4.99, 4.95], "electron_affinity_eV": [3.23, 3.19], "ionisation_energy_hse06_eV": [5.23, 5.19], "electron_affinity_hse06_eV": [3.13, 3.09], "empty_surface_states_below_conduction_bottom_eV": 0.61, "mean_tensile_surface_stress_averaged_over_directions_N_per_m": 2.0, "outer_atoms_move_out_from_slab_middle_A": [{"P": -0.34}, {"P": -0.3}]}, "structure": {"cell": {"a": 5.901, "c": 11.496}, "sites": [["Mg", "4a", 0, 0, 0], ["Sn", "4b", 0, 0, 0.5], ["P", "8d", 0.2537, 0.25, 0.125]], "relaxed_in": "r²SCAN", "starting_structure": "a calculated one from the Materials Project", "slab": {"atoms": 64, "thickness_A": 21.0, "surface_cell": {"a": 7.1, "b": 10.96, "gamma": 101.6}}}, "ground_state": {"method": "r²SCAN", "program": "dft", "energy_above_hull_meV_per_atom": 0, "magnetic_order": "none"}, "notes_on_the_results": {"notes": ["Relaxing forms new P–P bonds of 2.26 Å.", "It moves P atoms by up to 1.3 Å, so the values are of a face that has rearranged, and may no longer end as it was cut.", "Another cut of this face gives 0.91 J/m²."]}, "run_times": {"this_property": ["The learned potential PET-OMat, first guess at the structure, which DFT may not use (8 atoms): 10 s on 4 vCPUs (AMD EPYC).", "The learned potential PET-OMat, screening and relaxations of candidate slabs, 3 runs (at most 128 atoms): from 59 s (1 face) to 4.2 min (13 faces) on 16 vCPUs (AMD EPYC), summing to 6.3 min.", "r²SCAN relaxation in a fixed cell, 8 runs (cell with vacuum): from 18 s (24 atoms, 9 k-points, 7 steps) to 2.2 min (48 atoms, 6 k-points, 12 steps) on 16 vCPUs (AMD EPYC), summing to 7.4 min.", "r²SCAN single point, 10 runs: from 12 s (8 atoms, 54 k-points) to 3.3 min (8 atoms, 1,040 k-points) on 4 vCPUs (Intel Xeon), summing to 11 min.", "r²SCAN single point, 17 runs: from 12 s (16 atoms, 90 k-points) to 3.1 min (64 atoms, 40 k-points, cell with vacuum) on 16 vCPUs (AMD EPYC), summing to 14 min.", "r²SCAN single point with band energies, 4 runs (cell with vacuum): from 39 s (40 atoms, 9 k-points, bands at 20 k-points) to 1.9 min (64 atoms, 8 k-points, bands at 18 k-points) on 16 vCPUs (AMD EPYC), summing to 5.7 min.", "r²SCAN single point with band energies, 2 runs (8 atoms, bands at 1 k-point): 8 s (32 k-points) and 10 s (75 k-points) on 4 vCPUs (Intel Xeon).", "HSE06 single point with band energies (8 atoms, 75 k-points, bands at 3 k-points): 14 s on 16 vCPUs (AMD EPYC).", "HSE06 single point, 4 runs (cell with vacuum): from 1.9 min (24 atoms, 4 k-points) to 22 min (48 atoms, 6 k-points) on 16 vCPUs (AMD EPYC), summing to 51 min.", "Together these used 23 vCPU-hours.", "These runs were for 6 cuts of its faces together."]}}